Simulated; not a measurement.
{"formula": "Rb2ZrCl2F4", "space_group": "C2/m", "property": "relaxed structure and formation energy", "method": {"name": "r²SCAN", "program": "dft", "known_error": "On oxides and halides in our tests, it missed measured formation enthalpies by 0.07 eV per atom and volumes by 1% on average. Its competing phases and elements may have used any of our builds. Put on one zero, their energies agreed within 0.13 meV per atom in nine of ten, but about one magnetic run in fifty ended in another state."}, "notes": ["A learned potential took the relaxation's first steps, and DFT finished it. No distortion of lower symmetry was looked for, except any that an order of spins or orbitals brings, so the crystal may be unstable against one.", "The hull is built from a list of measured and predicted phases of these elements, in the same method. Most of those were relaxed by a learned potential and then loosely by DFT, which in a few left the potential's cell as it was.", "In our tests the cohesive energies of 22 transition metals missed by 0.4 eV per atom on average, and a compound carries its elements' errors in proportion.", "The formation energy is relative to bcc Rb, ω-Zr (lower in r²SCAN than its usual form), Cl₂ molecules and F₂ molecules.", "Our list of phases has no other structure of this formula, so none was compared.", "The gap of a halide in r²SCAN is typically 25 to 35% too narrow, by our tests."], "values": {"formation_energy_eV_per_atom": -3.202, "energy_above_hull_meV_per_atom": 40, "cohesive_energy_eV_per_atom": 4.68, "band_gap_eV": 5.62, "gap_is_direct": false, "least_direct_gap_eV": 5.64, "density_g_per_cm3": 3.35, "volume_Å3_per_atom": 22.56, "magnetic_order": "none", "dimensions_of_bonding": 3, "is_polar": false, "nearest_neighbours_Å": {"Zr–F": 2.0, "Zr–Cl": 2.53, "Rb–F": 2.87}, "neighbours": {"Rb": "4 F (2 at 2.87 and 2 at 2.94 Å) and 4 Cl (2 at 3.32, 1 at 3.39 and 1 at 3.40 Å)", "Zr": "4 F at 2.00 Å and 2 Cl at 2.53 Å [ZrF₄Cl₂ octahedron, angles 86 to 94°]", "Cl": "1 Zr at 2.53 Å and 4 Rb (2 at 3.32, 1 at 3.39 and 1 at 3.40 Å)", "F": "1 Zr at 2.00 Å and 2 Rb at 2.87 and 2.94 Å"}, "shortest_distances_of_other_pairs_Å": {"Rb–Rb": 3.66}, "lowest_mixture_of_other_formulas": [{"formula": "RbZrF5", "space_group": "P-1", "share_of_atoms": 0.622, "formation_energy_eV_per_atom": -3.841, "structure_is_from": "the Materials Project"}, {"formula": "Rb2ZrCl6", "space_group": "Fm-3m", "share_of_atoms": 0.2, "formation_energy_eV_per_atom": -2.282, "structure_is_from": "the Materials Project"}, {"formula": "RbCl", "space_group": "Fm-3m", "share_of_atoms": 0.178, "formation_energy_eV_per_atom": -2.225, "structure_is_from": "the Materials Project"}], "energy_above_that_mixture_meV_per_atom": 40}, "structure": {"cell": {"a": 12.402, "b": 6.302, "c": 5.207, "beta": 93.78}, "sites": [["Rb", "4i", 0.3623, 0, 0.3505], ["Zr", "2a", 0, 0, 0], ["Cl", "4i", 0.1858, 0, 0.8244], ["F", "8j", 0.0478, 0.2309, 0.2443]], "relaxed_in": "r²SCAN", "before_relaxation": {"source": "a calculated one from the Alexandria database", "space_group": "C2/m", "cell": {"a": 12.663, "b": 6.359, "c": 5.374, "beta": 94.1}, "sites": [["Rb", "4i", 0.3601, 0, 0.3586], ["Zr", "2a", 0, 0, 0], ["Cl", "4i", 0.1842, 0, 0.8372], ["F", "8j", 0.0462, 0.2315, 0.2435]]}}, "notes_on_the_results": {"notes": ["No moments survive from a start with parallel spins.", "The band gap is indirect, from the zone-boundary point k = (1, 0, 0) to Γ. The least direct gap lies at Γ. Here k is in the reciprocal axes of the conventional cell."]}, "run_times": {"relaxation_and_ground_state": ["The learned potential PET-MAD, first guess at the structure, which DFT may not use (9 atoms): 9 s on 4 vCPUs (Intel Xeon).", "r²SCAN single point, 2 runs (9 atoms): 12 s (48 k-points, spin-polarised) and 19 s (192 k-points) on 4 vCPUs (Intel Xeon).", "r²SCAN relaxation (9 atoms, 48 k-points, 5 steps): 15 s on 4 vCPUs (Intel Xeon).", "r²SCAN single point with band energies, 2 runs (9 atoms, 48 k-points): 7 s (bands at 10 k-points) and 15 s (bands at 78 k-points) on 4 vCPUs (Intel Xeon).", "Together these used 5.1 vCPU-minutes."]}}